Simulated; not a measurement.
{"formula": "CeAc2CrO6", "space_group": "Fm-3m", "property": "optical response and colour of a metal", "method": {"name": "r²SCAN+U (U = 1 eV on Ce and 1 eV on Cr)", "program": "dft", "known_error": "In our tests on 21 metals, its reflectance near 633 nm missed the measured one by 4 percentage points in the median, but by 19 to 28 in copper, TiN and AuAl₂, and in an earlier test by 38 in VN."}, "notes": ["The spectrum is that of independent particles, without local fields or spin–orbit coupling. The free electrons' damping isn't calculated, but taken as 0.1 eV. The transitions between bands are smeared by 0.1 eV, and their lifetimes, which would smooth peaks and dips, are left out.", "A reflectance is a flat surface's at normal incidence, and the colour is that of its mirror reflection in daylight. They and ε are means over polarisations. The film is free-standing and has that mean ε, and the sunlight is AM1.5G. The sphere is far smaller than the wavelength, and a value for a range is a mean over photon energy.", "These are the figures of the magnetic order that is given, and can change much with that order. The plasma energy and colour can be far off if the moments are false. Correlation, which makes the electrons of a narrow f band heavier, is left out, so the real plasma energies are probably lower. r²SCAN+U misplaces the f levels of Ce, so the transitions from or to them are unreliable.", "The remaining notes are on the crystal's structure and ground state.", "r²SCAN+U can choose the wrong magnetic order, or give one to a crystal that really has none."], "caution": "Some of these results are doubtful; see the notes after them.", "values": {"unscreened_plasma_energy_of_free_electrons_eV": null, "lowest_plasmon_eV": null, "interband_onset_eV": 3.84, "reflectance_percent": {"450 nm": 16, "550 nm": 16, "633 nm": 16, "650 nm": 17}, "permittivity_at_633_nm": {"ε1": 5.5, "ε2": 0.61}, "interband_ε2": {"0.5 eV": 0.01, "0.75 eV": 0.02, "1 eV": 0.09, "1.25 eV": 0.21, "1.5 eV": 0.27, "2 eV": 0.62, "3 eV": 0.31, "5 eV": 1.1}, "colour_CIELAB": {"L*": 47, "a*": 1, "b*": -1, "C*": 1}, "sunlight_absorbed_by_an_opaque_piece_percent": 84, "daylight_through_a_10_nm_film_percent": 89, "absorption_of_a_small_sphere_in_water_um2_per_um3": {"400 to 700 nm": 1.5, "700 to 1350 nm": 0.47}, "mean_interband_ε2_from_800_to_2500_nm": 0.12}, "structure": {"cell": {"a": 8.399}, "sites": [["Ce", "4a", 0, 0, 0], ["Cr", "4b", 0.5, 0.5, 0.5], ["Ac", "8c", 0.25, 0.25, 0.25], ["O", "24e", 0.2681, 0, 0]], "relaxed_in": "r²SCAN+U (U = 1 eV on Ce and 1 eV on Cr)", "starting_structure": "a calculated one from the Alexandria database"}, "ground_state": {"method": "r²SCAN+U", "program": "dft", "energy_above_hull_meV_per_atom": 243, "magnetic_order": "antiferromagnetic"}, "notes_on_the_results": {"notes": ["In this method it is a semimetal, whose few free carriers depend on how the Fermi level is smeared. Their plasma energy comes out about 0.7 eV, which is too rough to count as a value, and the plasmon gets none either.", "Up to 8 eV, the mean ε₂ of the transitions between bands has local peaks of 0.60 at 2.1 eV, 1.9 at 4.0 eV and 9.6 at 6.7 eV. It first reaches 1 at 3.84 eV.", "Between 0.5 and 5 eV, a small sphere of it in water absorbs with its most prominent peak at 4.08 eV, where its cross-section for each volume is 8.2 μm² per μm³ and ε is 6.0 + 2.6i for the polarisation that absorbs most. The sphere's plasmon needs ε₁ near −3.5 and a small ε₂.", "The remaining notes are on the crystal's structure and ground state.", "The crystal comes out as a metal with its U, which suits insulators: a U favours moments, and an order of charges or orbitals that would open a gap can be missed."]}, "run_times": {"this_property": ["r²SCAN+U single point with independent-particle optics (20 atoms, 432 k-points, 173 empty bands, k·p interpolation between the k-points, spin-polarised): 2.8 h on 16 vCPUs (Intel Xeon)."]}}